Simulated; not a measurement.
{"step": "IrCl(CO)3* → IrCl(CO)2* + CO*", "covered_by": "C2H5*, 4 in the cell, or 3.9 a nm²", "face": "IrAl(110)", "about": "Part of a network of reactions for the thermal atomic layer deposition of IrAl on itself. The slab was cut from the crystal at rev-vdW-DF2's lattice (a = 3.006 Å), and is 6.5 Å thick, with its lowest 50% of atoms held and Al and Ir outermost. In rev-vdW-DF2 it had the lowest surface energy, by only 1 to 3%, of 8 endings of 5 low-index faces that aren't polar, each in its smallest cell, at chemical potentials midway between those of the film's equilibria with its two neighbouring solids. In rev-vdW-DF2's tests of this slab with Cl, CO and an adatom, a finer k-mesh than the energies' moved an energy of adsorption by up to 0.04 eV (2.2%), a wider cell (where the site was the same) by 0.02 eV (1.0%), and more held layers by 0.08 eV (4.1%), where the percentages are of those energies' mean size.", "method": "Plane-wave PAW DFT in our DFT code. rev-vdW-DF2 made the structures and vibrations, from starts that learned potentials proposed, and r²SCAN+rVV10, optB88-vdW and RPBE are single points on those structures. optB88-vdW is close kin to rev-vdW-DF2, so their agreement shows little. RPBE has no dispersion, so it binds large fragments too weakly, to the slab and to each other. A star marks what is adsorbed. Energies are electronic, with no zero-point energy unless they say so. PET-MAD ran with D3 dispersion. The slab is Al32Ir32, with its lowest 32 atoms held, in a cell of 1.02 nm² by 25 Å, with a dipole correction. Its k-mesh is 2×2 shifted for structures and 3×3 for energies, which are extrapolated from a Gaussian smearing of 0.2 eV. Each energy had a search for lower electronic states. rev-vdW-DF2's also tested for a magnet, and the other methods have spin only where it found one. In a bond or a structure the slab's atoms are marked (s) and the layer's (l), and z is from the slab's highest atom under the layer alone. Atoms count as bonded within 1.22 times the sum of their covalent radii plus 0.1 Å, and hollows of different stacking aren't told apart. Wavenumbers are with the slab held still, so by the reduced mass the stretch of a bond to one of its atoms is too low, by up to about half where that atom is much the lighter. The layer is held still too, so the stretch of a heavy atom's bond to one of its light atoms can be several times too low. The layer's copies are spectators, and whatever the equation names is added to them. Every structure has that same count, which stay whole on the slab but are arranged anew, and its energy is taken against the layer alone, as its own search arranged it, which needn't be the lowest way. What is added can squeeze the spectators into the rest of a small cell, which can cost more than on a wide face at this coverage. Only a metal atom that is added, bare or in a complex, may bond to spectators, and not if one of its ligands is their like. Any other bond to one counts as another species, and so as another step. Whether such a layer would form, or last at a process's temperature, isn't tested here. Each reactant and product is at its lowest found, in a cell of its own with the whole layer. But IrCl(CO)3* was sought by landing the free molecule, so a lower form may lie behind a barrier. A path may pass through such a form, and the values still count from the given one.", "the_layer_alone_in_rev-vdW-DF2": {"copies_by_their_bonds": {"C to 1 Ir": 4}}, "search": "The learned potential PET-MAD began 18 scans and 40 guesses with the bonds half made, tried tops in 112 further arrangements of the spectators, and refined the lowest. DFT tried 3 of its lowest paths, and a lower one may exist. Moves between sites, of the spectators too, are taken to be faster than the step.", "known_errors": ["Against 15 barriers of small molecules on Ru, Rh, Ir and NiAl, derived from measurements (three are those of functionals that match molecular beams, one of them RPBE), the mean absolute error was 0.41 eV (46% of the mean size) in rev-vdW-DF2, 0.50 (55%) in r²SCAN+rVV10, 0.35 (39%) in optB88-vdW and 0.16 (18%) in RPBE. On average rev-vdW-DF2 put the 7 from the gas 0.56 eV (77%) too low, the 5 splittings on the surface 0.29 eV (31%) too low and the 3 recombinations 0.28 eV (22%) too high. In rev-vdW-DF2, 29 differences between them of over 0.2 eV (0.87 on average) were 58% off, and 86% had the right sign. So rev-vdW-DF2 missed our pass mark (0.2 eV and 25%, with differences under 50% off and 85% right in sign). RPBE met it. Trends between faces are barely tested. No measured case had a halogen, a precursor or a large ligand, or was on Mo or a silicide.", "In all 26 whole reactions that were checked against tabulated enthalpies (of metal halides, carbonyls and RuO₄), all four methods put the way from the gaseous precursor to the film too far uphill, by a mean 1.6 to 1.9 eV a molecule (47% to 57% of the mean size). Their spread doesn't show this error, and how it's shared among the steps is unknown.", "That check is of clean faces. Among spectators only two values were checked, water's binding among O on Ru and CO's barrier to burning among O on Rh (with 0.44 of a layer, against the measured 0.5), and the mean absolute error was 0.18 eV (20% of the mean size) in rev-vdW-DF2, 0.33 (37%) in r²SCAN+rVV10, 0.18 (21%) in optB88-vdW and 0.27 (30%) in RPBE. These are too few for a pass.", "A lower arrangement may exist. A fragment that is no step's reactant has seldom had such a start.", "Of 161 random states and tops on covered faces, a search twice as long from another seed found one lower by over 0.1 eV for 29 (18%), by 1.12 eV at most, and only a higher one for 25. It found one for 1 of the 2 that had none.", "In 14 random cases with no spin in the narrower cells, VASP's r²SCAN+rVV10 gave the saddles' heights over their two ends within 0.008 eV of this program's on average (1.0% of their mean size), and 0.04 eV at worst."], "outcome": "The top is a saddle that was converged on DFT's forces, with a negative curvature along its mode. DFT relaxations from its two sides gave the structures before and after it. Those could stop at 0.05 eV/Å, so either may be a shelf and no true minimum.", "top_above_the_reactants_eV": {"covered": {"rev-vdW-DF2": 0.37, "r²SCAN+rVV10": 0.41, "optB88-vdW": 0.32, "RPBE": 0.36, "range": "0.09 eV, 25% of their mean size (0.09 eV without RPBE)"}, "clean": {"rev-vdW-DF2": 0.12, "r²SCAN+rVV10": 0.15, "optB88-vdW": 0.07, "RPBE": -0.07}}, "top_above_the_free_molecule_eV": {"covered": {"rev-vdW-DF2": -2.54, "r²SCAN+rVV10": -3.06, "optB88-vdW": -2.41, "RPBE": 0.12, "range": "3.18 eV, 156% of their mean size (0.65 eV without RPBE)", "signs": "differ, but only by RPBE's"}, "clean": {"rev-vdW-DF2": -2.94, "r²SCAN+rVV10": -3.34, "optB88-vdW": -2.84, "RPBE": -1.43}}, "rise_of_the_top_from_the_clean_face_eV": {"rev-vdW-DF2": 0.4, "r²SCAN+rVV10": 0.28, "optB88-vdW": 0.43, "RPBE": 1.55, "range": "1.27 eV, 191% of their mean size (0.15 eV without RPBE)", "signs": "agree"}, "rates": {"about": "By transition-state theory, at kT/h over the highest in free energy of the top and the two sides, with no tunnelling, diffusion or count of equivalent paths. Where two fragments meet, a constant is per site, and is to be multiplied by both coverages. The adsorbate's atoms vibrate harmonically on a rigid slab, with imaginary modes and those under 50 cm⁻¹ raised to that, which understates the entropy of what is loosely bound. They leave out the layer's own vibrations and the entropy of its arrangements. The products apart have no energy here, so no rise to them is counted.", "°C": [200, 300, 400], "forward": {"rev-vdW-DF2_zero_point_change_to_the_top_eV": -0.02, "rev-vdW-DF2_prefactor_over_the_top_at_300_°C_per_s": "5.0e+12", "log10_rate_constant_per_s": {"rev-vdW-DF2": [8.9, 9.6, 10.1], "r²SCAN+rVV10": [8.5, 9.2, 9.8], "optB88-vdW": [9.5, 10.0, 10.5], "RPBE": [9.0, 9.6, 10.1], "range": [1.0, 0.8, 0.7], "range_without_RPBE": [1.0, 0.8, 0.7]}}, "from_the_gas": {"about": "Of an ideal gas that is trapped at every collision, and then either leaves or takes this step, on 15 sites a nm². It assumes a free way to where the path begins, which may be a ready hole in the layer, so the real chance may be orders of magnitude lower.", "collisions_per_site_and_s_at_10_Pa": [4600.0, 4200.0, 3800.0], "log10_chance_per_collision_if_the_way_in_is_free": {"rev-vdW-DF2": [0.0, 0.0, 0.0], "r²SCAN+rVV10": [0.0, 0.0, 0.0], "optB88-vdW": [0.0, 0.0, 0.0], "RPBE": [-8.5, -8.1, -7.8], "range": [8.5, 8.1, 7.8], "range_without_RPBE": [0.0, 0.0, 0.0]}}}, "in_rev-vdW-DF2": {"apart": {"IrCl(CO)3*": "Ir to 1 Al and 2 Ir; C to 1 Ir (×2); Cl to 2 Al and 1 Ir"}, "along_the_path": {"before": {"eV_against_the_top_on_the_structures_mesh": -0.36, "parting_Ir1–C4_Å": 1.97, "bonded": "Ir to 1 Al and 2 Ir; C to 1 Ir (×2); Cl to 1 Ir"}, "top": {"eV_against_the_top_on_the_structures_mesh": 0.0, "parting_Ir1–C4_Å": 2.51, "bonded": "Ir to 1 Al and 1 Ir; C to 1 Ir (×2); Cl to 1 Ir"}, "after": {"eV_against_the_top_on_the_structures_mesh": -0.46, "parting_Ir1–C4_Å": 3.51, "bonded": "Ir to 2 Al and 2 Ir; C to 1 Ir (×2); Cl to 1 Ir"}}, "at_the_top": {"bonds_to_the_slab_Å": {"Ir1–Al(s)": [2.69], "Ir1–Ir(s)": [2.7], "C2–Ir(s)": [2.11], "C4–Ir(s)": [1.96], "Cl8–Ir(s)": [2.45]}, "own_bonds_Å": {"Ir1–C2": 1.91, "C2–O3": 1.21, "C4–O5": 1.17, "Ir1–C6": 1.88, "C6–O7": 1.16, "Ir1–Cl8": 2.51}, "bader_charge_e": -1.22, "bader_charges_e": {"Ir1": 0.1, "C2": 0.68, "O3": -1.16, "C4": 0.87, "O5": -1.11, "C6": 0.95, "O7": -1.1, "Cl8": -0.46}, "work_function_eV": {"the_layer_alone": 4.53, "with_it": 5.21}, "wavenumbers_cm-1": "130i 53 62 81 96 108 121 142 156 197 210 245 321 399 425 453 467 482 507 532 635 1634 1845 2005", "to_the_nearest_spectators_Å": ["O5–H(l) 2.29", "Ir1–H(l) 2.44", "Cl8–H(l) 2.56"], "structure_Å": "Ir1 0.00 0.00 2.26; C2 -1.68 0.84 1.89; O3 -2.59 1.42 2.44; C4 0.36 2.47 1.96; O5 0.34 2.94 3.03; C6 0.23 0.20 4.12; O7 0.32 0.36 5.26; Cl8 1.79 -1.77 2.25; Al(s) 1.43 0.22 -0.01; Ir(s) -1.28 0.28 -0.10; Ir(s) 0.45 2.67 0.01; Ir(s) 2.31 -2.27 -0.09; H(l) 2.22 4.13 2.49; H(l) -1.51 -1.77 2.98; H(l) 0.48 -3.95 2.55"}}, "notes": ["Where a top lies below the reactants or the products, the barrier is only the rise to the higher of those."], "doubts": ["The barrier to getting through the layer from the gas has no estimate here, and may be what limits this step.", "Some of these results are doubtful; see the notes after them."], "notes_on_the_results": {"doubts": ["In rev-vdW-DF2 4 of 5 starts of IrCl(CO)3* on the clean face didn't stay as they were. The lowest of those became Ir(CO)3* + Cl*, 0.40 eV below the given state, which may be short-lived.", "On PET-MAD 47 of 112 starts of IrCl(CO)3* on the clean face broke up, so it may split as it lands. Its state is only the lowest that stayed whole."]}, "run_times": ["a search for a fragment's layers with the learned potential PET-MAD (134 atoms): 3,719 s on 16 vCPUs (AMD EPYC).", "anneals by molecular dynamics, and relaxations with a learned potential, and not DFT (92 atoms): 114 s on one shared H100.", "relaxations with a learned potential, and not DFT (92 atoms): 2 s on one shared H100.", "rev-vdW-DF2 relaxation of a slab in our DFT code, 4 runs (92 atoms): 111 to 159 s each on 16 vCPUs (AMD EPYC).", "rev-vdW-DF2 single point on a slab in our DFT code, with a search for lower electronic states, 3 runs (92 to 100 atoms): 35 to 347 s each on 16 vCPUs (AMD EPYC, Intel Xeon).", "a search for a fragment's poses with the learned potential PET-MAD (72 atoms): 858 s on 16 vCPUs (AMD EPYC).", "a search for a step's saddles with the learned potential PET-MAD, 2 runs (72 to 100 atoms): 655 to 1,638 s each on 16 vCPUs (AMD EPYC, Intel Xeon).", "a search for a fragment's poses among spectators with the learned potential PET-MAD (100 atoms): 1,555 s on 16 vCPUs (Intel Xeon).", "rev-vdW-DF2 search for a saddle and its ends in our DFT code, with the learned potential PET-MAD choosing the steps (100 atoms): 841 s on 16 vCPUs (AMD EPYC).", "r²SCAN+rVV10 single point on a slab in our DFT code, with a search for lower electronic states, 2 runs (92 to 100 atoms): 132 to 167 s each on 16 vCPUs (AMD EPYC, Intel Xeon).", "optB88-vdW single point on a slab in our DFT code, with a search for lower electronic states, 2 runs (92 to 100 atoms): 43 to 63 s each on 16 vCPUs (AMD EPYC).", "RPBE single point on a slab in our DFT code, with a search for lower electronic states, 2 runs (92 to 100 atoms): 41 to 50 s each on 16 vCPUs (AMD EPYC, Intel Xeon).", "rev-vdW-DF2 force constants of an adsorbate by finite differences in our DFT code, 2 runs (100 atoms): 225 to 806 s each on 16 vCPUs (AMD EPYC, Intel Xeon)."]}